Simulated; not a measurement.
{"formula": "Ag3CuBr6", "space_group": "P2_1/c", "property": "band gap", "method": {"name": "HSE06, without phonons or spin–orbit coupling", "program": "dft", "known_error": "In our tests HSE06 left no gap in two magnets that are measured to have one of about 1 eV or more."}, "notes": ["The calculation keeps the crystal's symmetry, so it could miss a gap that needs orbitals or charges to order, or atoms to pair.", "The remaining notes are on the crystal's structure and ground state.", "r²SCAN binds monovalent Cu in halides too weakly against divalent Cu and the metal, by 0.3 to 0.5 eV for each Cu atom in our tests against measurement. So it makes the real CuCl, CuBr and CuI unstable, and halides with less Cu too stable.", "Without a U, r²SCAN+rVV10 can turn an insulating oxide or halide with moments into a metal.", "r²SCAN+rVV10 can give a metal moments that are too large, or that the real one lacks, and can choose the wrong order."], "caution": "Some of these results are doubtful; see the notes after them.", "structure": {"cell": {"a": 4.076, "b": 6.686, "c": 18.904, "beta": 98.13}, "sites": [["Ag", "2a", 0, 0, 0], ["Ag", "4e", 0.2314, 0.13, 0.6828], ["Cu", "2d", 0.5, 0, 0.5], ["Br", "4e", 0.1743, 0.6655, 0.0812], ["Br", "4e", 0.1968, 0.012, 0.2372], ["Br", "4e", 0.4277, 0.7069, 0.4217]], "relaxed_in": "r²SCAN+rVV10", "starting_structure": "a calculated one from the Alexandria database"}, "values": {"band_gap_eV": 0.0, "sizes_of_the_largest_moments_within_atomic_spheres_μB": {"Cu": 0.56}}, "ground_state": {"method": "r²SCAN+rVV10", "program": "dft", "energy_above_hull_meV_per_atom": 25, "band_gap_eV": 0.0, "magnetic_order": "ferromagnetic", "kind_of_order_is_decided_in_this_method": false}, "notes_on_the_results": {"notes": ["Neither spin has a gap at the Fermi level in HSE06.", "HSE06's run for the gap ends with other moments than the ground state's: the net moment per formula unit goes from 0.95 to 0.58 μB.", "The remaining notes are on the crystal's structure and ground state.", "The magnetic order is undecided, since the lowest states are too close to rank with confidence."]}, "run_times": {"this_property": ["HSE06 single point with band energies, 2 runs (20 atoms, 30 k-points, bands at 14 k-points, spin-polarised): 3.9 to 6.2 min each on 32 vCPUs (Intel Xeon).", "PBEsol+U single point, 2 runs (20 atoms, 8 k-points, spin-polarised): 14 to 24 s each on 4 vCPUs (Intel Xeon).", "PBEsol+U search for the lowest filling of the orbitals (20 atoms, 8 k-points, spin-polarised, light settings): 2.3 min on 4 vCPUs (Intel Xeon).", "Together these used 5.6 vCPU-hours."]}}